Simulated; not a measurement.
{"formula": "C7H3BaNO4", "space_group": "C2/c", "property": "band gap", "method": {"name": "HSE06, without phonons or spin–orbit coupling, but for the values that name the coupling", "program": "dft", "known_error": "In our tests on crystals other than halides to which it gave 4 to 6 eV, HSE06 missed 14 measured band gaps by 0.4 eV on average, nearly always too narrow, and 28 edges of absorption by as much, either way."}, "notes": ["Coordinates of k are in the reciprocal axes of the conventional cell."], "values": {"band_gap_eV": 4.46, "gap_type": "indirect", "valence_top_at": "zone-boundary point k = (0.5, 0.5, 0)", "conduction_bottom_at": "zone-boundary point k = (1, 0, 0)", "least_direct_gap_eV": 4.54, "least_direct_gap_at": "zone-boundary point k = (0.5, 0.5, 0)", "band_gap_with_spin_orbit_eV": 4.46}, "structure": {"cell": {"a": 11.668, "b": 7.127, "c": 17.417, "beta": 93.21}, "sites": [["Ba", "8f", 0.1671, 0.145, 0.1942], ["C", "8f", 0.0391, 0.2112, 0.9036], ["C", "8f", 0.053, 0.2872, 0.4592], ["C", "8f", 0.0683, 0.2954, 0.5969], ["C", "8f", 0.0968, 0.1764, 0.9742], ["C", "8f", 0.1059, 0.3181, 0.3828], ["C", "8f", 0.1139, 0.3362, 0.5268], ["C", "8f", 0.1356, 0.3398, 0.6707], ["O", "8f", 0.0589, 0.2362, 0.3249], ["O", "8f", 0.1284, 0.2273, 0.7261], ["O", "8f", 0.1931, 0.4204, 0.3825], ["O", "8f", 0.1977, 0.4848, 0.6726], ["N", "8f", 0.0522, 0.2098, 0.0416], ["H", "8f", 0.0771, 0.1765, 0.85], ["H", "8f", 0.1826, 0.1166, 0.9766], ["H", "8f", 0.1971, 0.4015, 0.5243]], "relaxed_in": "r²SCAN+rVV10", "starting_structure": "a measured one from the Crystallography Open Database"}, "ground_state": {"method": "r²SCAN+rVV10", "program": "dft", "energy_above_hull_meV_per_atom": 190, "band_gap_eV": 3.42, "magnetic_order": "none"}, "notes_on_the_results": {"notes": ["Spin–orbit coupling doesn't change the gap in r²SCAN on this structure, and so is taken not to change HSE06's."]}, "run_times": {"this_property": ["HSE06 single point with band energies (64 atoms, 9 k-points, bands at 5 k-points): 46 s on 16 vCPUs (AMD EPYC).", "r²SCAN single point, 2 runs (64 atoms): 9 s (16 k-points) and 20 s (72 k-points) on 16 vCPUs (AMD EPYC).", "r²SCAN single point with band energies, 2 runs (64 atoms, 16 k-points): 18 s (bands at 34 k-points) and 18 s (bands at 28 k-points) on 16 vCPUs (AMD EPYC).", "r²SCAN+SOC single point with band energies (64 atoms, 16 k-points, with a search for the band edges over many further k-points): 42 s on 16 vCPUs (AMD EPYC).", "Together these used 41 vCPU-minutes.", "Of these, the runs added for a study of the band edges with spin–orbit coupling (methods run: r²SCAN, r²SCAN+SOC) used 29 vCPU-minutes.", "A calculation may also rest on runs that weren't added for it."]}}